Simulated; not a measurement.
{"fragment": "CH3CH(CH3)OH", "formula": "C3H8O", "covered_by": "(MeCp)*, 3 in the cell, or 1.9 a nm²", "abbreviations": {"MeCp": "methylcyclopentadienyl, C6H7"}, "face": "Ir(111)", "about": "Part of a network of reactions for the thermal atomic layer deposition of Ir on itself. The slab was cut from the crystal at rev-vdW-DF2's lattice (a = 3.859 Å), and is 11.1 Å thick, with its lowest 67% of atoms held. In rev-vdW-DF2's tests of this slab with Cl, CO and an adatom, a finer k-mesh than the energies' moved an energy of adsorption by up to 0.02 eV (1.0%), a wider cell (where the site was the same) by 0.05 eV (2.3%), and more held layers by 0.06 eV (2.9%), where the percentages are of those energies' mean size.", "method": "Plane-wave PAW DFT in our DFT code. rev-vdW-DF2 made the structures and vibrations, from starts that learned potentials proposed, and r²SCAN+rVV10, optB88-vdW and RPBE are single points on those structures. optB88-vdW is close kin to rev-vdW-DF2, so their agreement shows little. RPBE has no dispersion, so it binds large fragments too weakly, to the slab and to each other. A star marks what is adsorbed. Energies are electronic, with no zero-point energy unless they say so. PET-MAD ran with D3 dispersion. The slab is Ir150, with its lowest 100 atoms held, in a cell of 1.61 nm² by 30 Å, with a dipole correction. Its k-mesh is 2×2 shifted for structures and 3×3 shifted for energies, which are extrapolated from a Gaussian smearing of 0.2 eV. Each energy had a search for lower electronic states. rev-vdW-DF2's also tested for a magnet, and the other methods have spin only where it found one. In a bond or a structure the slab's atoms are marked (s) and the layer's (l), and z is from the slab's highest atom under the layer alone. Atoms count as bonded within 1.22 times the sum of their covalent radii plus 0.1 Å, and hollows of different stacking aren't told apart. Wavenumbers are with the slab held still, so by the reduced mass the stretch of a bond to one of its atoms is too low, by up to about half where that atom is much the lighter. The layer is held still too, so the stretch of a heavy atom's bond to one of its light atoms can be several times too low. The layer's copies are spectators, and whatever the equation names is added to them. Every structure has that same count, which stay whole on the slab but are arranged anew, and its energy is taken against the layer alone, as its own search arranged it, which needn't be the lowest way. What is added can squeeze the spectators into the rest of a small cell, which can cost more than on a wide face at this coverage. Only a metal atom that is added, bare or in a complex, may bond to spectators, and not if one of its ligands is their like. Any other bond to one counts as another species, and so as another step. Whether such a layer would form, or last at a process's temperature, isn't tested here.", "the_layer_alone_in_rev-vdW-DF2": {"copies_by_their_bonds": {"C to 1 Ir (×5)": 3}}, "known_errors": ["Against 9 binding energies of H, O and small molecules on Ru, Rh and Ir, derived from measurements, the mean absolute error was 0.33 eV (29% of the mean size) in rev-vdW-DF2, 0.49 (43%) in r²SCAN+rVV10, 0.33 (29%) in optB88-vdW and 0.29 (25%) in RPBE. In rev-vdW-DF2, all of them were too strong. RPBE's error is mostly that of NH₃ and two alkanes, which it binds too weakly or not at all. In rev-vdW-DF2, 7 differences between them of over 0.2 eV (0.61 on average) were 25% off, and 100% had the right sign. So rev-vdW-DF2 missed our pass mark (0.2 eV and 25%, with differences under 50% off and 85% right in sign). Trends between faces are barely tested. No measured case had a halogen, a precursor or a large ligand, or was on Mo or a compound.", "That check is of clean faces. Among spectators only two values were checked, water's binding among O on Ru and CO's barrier to burning among O on Rh (with 0.44 of a layer, against the measured 0.5), and the mean absolute error was 0.18 eV (20% of the mean size) in rev-vdW-DF2, 0.33 (37%) in r²SCAN+rVV10, 0.18 (21%) in optB88-vdW and 0.27 (30%) in RPBE. These are too few for a pass.", "A lower arrangement may exist. A fragment that is no step's reactant has seldom had such a start.", "Of 161 random states and tops on covered faces, a search twice as long from another seed found one lower by over 0.1 eV for 29 (18%), by 1.12 eV at most, and only a higher one for 25. It found one for 1 of the 2 that had none.", "In 14 random cases with no spin in the narrower cells, VASP's r²SCAN+rVV10 gave the saddles' heights over their two ends within 0.008 eV of this program's on average (1.0% of their mean size), and 0.04 eV at worst."], "search": "The learned potential PET-MAD relaxed 73 starts, and then 32 changes to the lowest. Another learned potential relaxed the lowest again. DFT relaxed 4 of the proposed structures.", "reaction": "CH3CH(CH3)OH(g) → CH3CH(CH3)OH*", "its_energy_eV": {"covered": {"rev-vdW-DF2": -0.64, "r²SCAN+rVV10": -0.75, "optB88-vdW": -0.77, "RPBE": 0.22, "range": "0.99 eV, 166% of their mean size (0.13 eV without RPBE)", "signs": "differ, but only by RPBE's"}, "clean": {"rev-vdW-DF2": -0.86, "r²SCAN+rVV10": -1.09, "optB88-vdW": -0.91, "RPBE": 0.03}}, "rise_from_the_clean_face_eV": {"rev-vdW-DF2": 0.23, "r²SCAN+rVV10": 0.34, "optB88-vdW": 0.15, "RPBE": 0.18, "range": "0.19 eV, 84% of their mean size (0.19 eV without RPBE)", "signs": "agree"}, "in_rev-vdW-DF2": {"bonded": "no bond to the slab", "bonded_on_the_clean_face": "O to 1 Ir", "bonds_to_the_slab_Å": "none, and the nearest contact is 2.49 Å", "own_bonds_Å": {"C1–C5": 1.52, "C5–C7": 1.52, "C5–O11": 1.44}, "bader_charge_e": -0.07, "bader_charges_e": {"C1": 0.0, "C5": 0.5, "C7": 0.03, "O11": -1.07}, "work_function_eV": {"the_layer_alone": 4.01, "with_it": 4.11}, "wavenumbers_cm-1": "50 57 61 79 87 121 228 269 362 410 459 478 805 898 913 931 1079 1113 1140 1239 1332 1343 1352 1372 1425 1430 1441 1451 2879 2912 2938 2976 2993 3010 3016 3319", "to_the_nearest_spectators_Å": ["H6–H(l) 2.00", "O11–H(l) 2.36", "O11–H(l) 2.43"], "structure_Å": "C1 0.00 0.00 3.74; H2 -0.01 0.49 2.75; H3 -1.04 -0.03 4.11; H4 0.60 0.61 4.43; C5 0.58 -1.41 3.64; H6 -0.02 -1.99 2.92; C7 0.62 -2.13 4.97; H8 1.03 -3.14 4.86; H9 1.25 -1.58 5.68; H10 -0.39 -2.21 5.40; O11 1.93 -1.37 3.14; H12 1.88 -1.14 2.18; H(l) -1.94 -1.80 2.40; H(l) 2.35 -3.60 2.49; H(l) 4.16 -0.70 2.44"}, "notes": ["Some of the clean face's values are from a cell of another width.", "CH3CH(CH3)OH* is bound differently on the clean face (O to 1 Ir), so the two faces' values are of unlike states."], "run_times": ["a search for a fragment's layers with the learned potential PET-MAD (241 atoms): 2,875 s on 16 vCPUs (AMD EPYC).", "anneals by molecular dynamics, and relaxations with a learned potential, and not DFT (189 atoms): 151 s on one shared H100.", "relaxations with a learned potential, and not DFT, 2 runs (189 to 201 atoms): 2 s each on one shared H100.", "rev-vdW-DF2 relaxation of a slab in our DFT code, 8 runs (189 to 201 atoms): 233 to 1,014 s each on 16 vCPUs (AMD EPYC).", "a run of our DFT code that needed more memory (189 atoms): 253 s on 16 vCPUs (AMD EPYC).", "rev-vdW-DF2 single point on a slab in our DFT code, with a search for lower electronic states, 2 runs (189 to 201 atoms): 839 to 978 s each on 32 vCPUs (AMD EPYC).", "a search for a fragment's poses with the learned potential PET-MAD (162 atoms): 1,286 s on 16 vCPUs (Intel Xeon).", "a search for a fragment's poses among spectators with the learned potential PET-MAD (201 atoms): 773 s on 16 vCPUs (AMD EPYC).", "r²SCAN+rVV10 single point on a slab in our DFT code, with a search for lower electronic states (189 atoms): 682 s on 16 vCPUs (AMD EPYC).", "optB88-vdW single point on a slab in our DFT code, with a search for lower electronic states (189 atoms): 251 s on 16 vCPUs (AMD EPYC).", "RPBE single point on a slab in our DFT code, with a search for lower electronic states (189 atoms): 181 s on 16 vCPUs (AMD EPYC).", "rev-vdW-DF2 single point on a slab in our DFT code, with a search for lower electronic states (189 atoms): 160 s on 16 vCPUs (AMD EPYC).", "rev-vdW-DF2 force constants of an adsorbate by finite differences in our DFT code, 2 runs (201 atoms): 3,562 to 4,702 s each on 16 vCPUs (Intel Xeon).", "r²SCAN+rVV10 single point on a slab in our DFT code, with a search for lower electronic states (201 atoms): 528 s on 32 vCPUs (AMD EPYC).", "optB88-vdW single point on a slab in our DFT code, with a search for lower electronic states (201 atoms): 128 s on 32 vCPUs (AMD EPYC).", "RPBE single point on a slab in our DFT code, with a search for lower electronic states (201 atoms): 350 s on 32 vCPUs (Intel Xeon)."]}